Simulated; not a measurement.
{"formula": "Sr2Bi2O2Te3", "space_group": "C2/m", "property": "shifts of the vibrations at Γ with pressure", "method": {"name": "harmonic modes at Γ, from force constants by displacements in r²SCAN+rVV10, in cells with 2% less and more volume, with the shape and atoms relaxed", "program": "The DFT code, with our own scripts for the modes and their slopes", "known_error": "In our tests on 14 insulators without moments, half of 62 measured slopes, all under 10 cm⁻¹ per GPa, were met within 0.4, and nine in ten within 1.1."}, "notes": ["A Grüneisen parameter is −d ln ν/d ln V, and a slope is that times the frequency over the bulk modulus, both at zero pressure and 0 K.", "In our tests, two codes' Grüneisen parameters differed by up to 0.15 for lines above 170 cm⁻¹, and mostly by up to 0.4 for those from 90 to 150, and none under 90 was compared. For a line near 90 cm⁻¹ that pressure softens fast, they were −5.9 and −4.4.", "Polar modes are taken at their transverse frequencies.", "The cell's angles change too, so the axes' changes needn't add up to the volume's.", "The vibrations are calculated without spin–orbit coupling, which can shift them with such heavy atoms.", "The remaining notes are on the crystal's structure and ground state.", "Without spin–orbit coupling, the gap in r²SCAN+rVV10 of a compound of Pb, Bi or Po can be far wider than the real one, as it is in PbTe and Bi₂Te₃.", "With spin–orbit coupling a gap in r²SCAN+rVV10 is usually too narrow, so it needn't be nearer the real one than the gap without."], "structure": {"cell": {"a": 14.221, "b": 4.276, "c": 9.644, "beta": 121.12}, "sites": [["Sr", "4i", 0.1212, 0, 0.4098], ["Bi", "4i", 0.3101, 0, 0.8599], ["O", "4i", 0.3119, 0, 0.6419], ["Te", "2a", 0, 0, 0], ["Te", "4i", 0.3726, 0, 0.2793]], "relaxed_in": "r²SCAN+rVV10", "starting_structure": "a calculated one, made by putting other elements into a structure from the Materials Project or the Crystallography Open Database and relaxing it with the learned potential PET-OMat"}, "values": {"highest_mode_slope_cm-1_per_GPa": 3.6, "highest_mode_gruneisen_parameter": 0.26, "least_gruneisen_parameter_of_modes_from_50_cm-1": 0.26, "modes": [{"frequency_cm-1": 50, "symmetry": "Bu", "allowed_in": "infrared", "gruneisen_parameter": 3.7, "slope_cm-1_per_GPa": 5.1, "kinetic_energy_and_motion": "Te 70%, Sr 26%"}, {"frequency_cm-1": 56, "symmetry": "Bg", "allowed_in": "Raman", "gruneisen_parameter": 1.3, "slope_cm-1_per_GPa": 1.9, "kinetic_energy_and_motion": "Bi 64%, Te 32%; shifts BiO groups"}, {"frequency_cm-1": 62, "symmetry": "Ag", "allowed_in": "Raman", "gruneisen_parameter": 1.1, "slope_cm-1_per_GPa": 1.8, "kinetic_energy_and_motion": "Te 70%, Bi 21%"}, {"frequency_cm-1": 67, "symmetry": "Au", "allowed_in": "infrared", "gruneisen_parameter": 3.1, "slope_cm-1_per_GPa": 5.7, "kinetic_energy_and_motion": "Te 62%, Bi 21%, Sr 16%; stretches Bi–Te"}, {"frequency_cm-1": 69, "symmetry": "Ag", "allowed_in": "Raman", "gruneisen_parameter": 2.0, "slope_cm-1_per_GPa": 3.8, "kinetic_energy_and_motion": "Te 55%, Bi 38%"}, {"frequency_cm-1": 75, "symmetry": "Au", "allowed_in": "infrared", "gruneisen_parameter": 0.7, "slope_cm-1_per_GPa": 1.5, "kinetic_energy_and_motion": "Sr 59%, Bi 36%"}, {"frequency_cm-1": 79, "symmetry": "Ag", "allowed_in": "Raman", "gruneisen_parameter": 1.1, "slope_cm-1_per_GPa": 2.3, "kinetic_energy_and_motion": "Bi 80%; shifts BiO groups"}, {"frequency_cm-1": 81, "symmetry": "Bu", "allowed_in": "infrared", "gruneisen_parameter": 1.4, "slope_cm-1_per_GPa": 3.1, "kinetic_energy_and_motion": "Te 61%, Bi 25%; stretches Bi–Te"}, {"frequency_cm-1": 91, "symmetry": "Bg", "allowed_in": "Raman", "gruneisen_parameter": 1.3, "slope_cm-1_per_GPa": 3.2, "kinetic_energy_and_motion": "Te 66%, Bi 26%; stretches Bi–Te"}, {"frequency_cm-1": 91, "symmetry": "Bu", "allowed_in": "infrared", "gruneisen_parameter": 1.5, "slope_cm-1_per_GPa": 3.7, "kinetic_energy_and_motion": "Sr 44%, Te 39%"}, {"frequency_cm-1": 106, "symmetry": "Bu", "allowed_in": "infrared", "gruneisen_parameter": 1.0, "slope_cm-1_per_GPa": 2.8, "kinetic_energy_and_motion": "Te 55%, Bi 39%; stretches Bi–Te"}, {"frequency_cm-1": 108, "symmetry": "Bg", "allowed_in": "Raman", "gruneisen_parameter": 0.8, "slope_cm-1_per_GPa": 2.4, "kinetic_energy_and_motion": "Sr 86%"}, {"frequency_cm-1": 110, "symmetry": "Au", "allowed_in": "infrared", "gruneisen_parameter": 1.4, "slope_cm-1_per_GPa": 4.1, "kinetic_energy_and_motion": "Te 98%; stretches Bi–Te"}, {"frequency_cm-1": 113, "symmetry": "Ag", "allowed_in": "Raman", "gruneisen_parameter": 1.2, "slope_cm-1_per_GPa": 3.8, "kinetic_energy_and_motion": "Sr 48%, Te 41%"}, {"frequency_cm-1": 124, "symmetry": "Bu", "allowed_in": "infrared", "gruneisen_parameter": 1.2, "slope_cm-1_per_GPa": 4.2, "kinetic_energy_and_motion": "Te 94%; stretches Bi–Te"}, {"frequency_cm-1": 142, "symmetry": "Ag", "allowed_in": "Raman", "gruneisen_parameter": 0.7, "slope_cm-1_per_GPa": 2.7, "kinetic_energy_and_motion": "Sr 40%, Bi 37%, Te 23%; stretches Bi–Te"}, {"frequency_cm-1": 153, "symmetry": "Bu", "allowed_in": "infrared", "gruneisen_parameter": 0.7, "slope_cm-1_per_GPa": 3.0, "kinetic_energy_and_motion": "Sr 68%, Bi 28%"}, {"frequency_cm-1": 153, "symmetry": "Ag", "allowed_in": "Raman", "gruneisen_parameter": 0.8, "slope_cm-1_per_GPa": 3.5, "kinetic_energy_and_motion": "Sr 89%"}, {"frequency_cm-1": 289, "symmetry": "Au", "allowed_in": "infrared", "gruneisen_parameter": 0.88, "slope_cm-1_per_GPa": 7.0, "kinetic_energy_and_motion": "O 92%; turns BiO groups"}, {"frequency_cm-1": 302, "symmetry": "Ag", "allowed_in": "Raman", "gruneisen_parameter": 0.46, "slope_cm-1_per_GPa": 3.8, "kinetic_energy_and_motion": "O 98%; turns BiO groups"}, {"frequency_cm-1": 313, "symmetry": "Bg", "allowed_in": "Raman", "gruneisen_parameter": 0.78, "slope_cm-1_per_GPa": 6.7, "kinetic_energy_and_motion": "O 97%; turns BiO groups"}, {"frequency_cm-1": 317, "symmetry": "Bu", "allowed_in": "infrared", "gruneisen_parameter": 0.38, "slope_cm-1_per_GPa": 3.3, "kinetic_energy_and_motion": "O 92%; turns BiO groups"}, {"frequency_cm-1": 468, "symmetry": "Bu", "allowed_in": "infrared", "gruneisen_parameter": 0.3, "slope_cm-1_per_GPa": 3.8, "kinetic_energy_and_motion": "O 95%; stretches Bi–O"}, {"frequency_cm-1": 516, "symmetry": "Ag", "allowed_in": "Raman", "gruneisen_parameter": 0.26, "slope_cm-1_per_GPa": 3.6, "kinetic_energy_and_motion": "O 95%; stretches Bi–O"}], "bulk_modulus_GPa": 36, "percent_change_of_axes_for_1_percent_of_volume": {"a": 0.54, "b": 0.22, "c": 0.36}}, "ground_state": {"method": "r²SCAN+rVV10", "program": "dft", "energy_above_hull_meV_per_atom": 0, "magnetic_order": "none"}, "notes_on_the_results": {"notes": ["A separate calculation of its harmonic spectrum, by frozen waves, found no imaginary mode at its own wavevectors."]}, "run_times": {"this_property": ["r²SCAN+rVV10 relaxation in a fixed cell, 7 runs (9 atoms, 189 k-points): from 10 s (1 step) to 34 s (5 steps) on 16 vCPUs (AMD EPYC), summing to 2.5 min.", "r²SCAN+rVV10 finite-difference Γ-point phonons with their ground state, 4 runs (9 atoms): from 99 s (108 k-points) to 2.4 min (400 k-points) on 16 vCPUs, summing to 8.4 min.", "Together these used 2.9 vCPU-hours."]}}